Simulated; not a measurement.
{"formula": "CaAlSi", "space_group": "P6_3/mmc", "property": "orbital make-up of the electronic states", "method": {"name": "r²SCAN, with Löwdin's projections of the states", "program": "our DFT code", "known_error": "In our tests on 61 crystals, our DFT code and VASP agreed within 0.05 eV on a centre and 1 point on a share nine times in ten, but another choice of orbitals often changes a share by 10 to 60% of itself, and typically moves a centre by 0.1 eV, or by 0.3 for an early metal's d and 0.7 for a metal's p."}, "notes": ["Our DFT code projects the states on free atoms' orbitals, made orthogonal by Löwdin's method, and our own script averages over energy, so counts and shares are approximate.", "A shell's centre is the mean energy of the middle 80% of its filled states, over all its element's atoms, and its marks are the means around their 10% and 90% points. Its count includes its share of the bonds, so a formally empty shell has one too.", "Energies are from the Fermi level, and states are counted down to −17 eV. A shell may have gaps between its marks, so its centre is a mean and needn't be a level. Weight in a distant band can pull a mark far out, and the centre too.", "Densities of states are of both spins, and are converged to about 5%, except beside narrow peaks and in dips. Those at the Fermi level are averaged over about 0.1 eV, so beside a steep edge they take in its tail.", "The rest of the states lies in shells that aren't named, such as most elements' outer s, or in no orbital, as between the atoms. Most metals' empty p shells aren't projected on, so their neighbours' counts and shares take in part of that weight.", "The empty d shell of Ca is projected on for the shares, and not for the counts.", "The d shell of Ca is wide enough to take in part of the neighbours' states, so its weight at the Fermi level can be too high.", "The remaining notes are on the crystal's structure and ground state.", "A crystal with this formula and space group has been made, but this one began from another, predicted structure, and needn't have the same arrangement of atoms."], "structure": {"cell": {"a": 4.196, "c": 17.382}, "sites": [["Ca", "2a", 0, 0, 0], ["Ca", "2b", 0, 0, 0.25], ["Al", "4f", "1/3", "2/3", 0.1403], ["Si", "4f", "1/3", "2/3", 0.6161]], "relaxed_in": "r²SCAN", "starting_structure": "a calculated one from the Alexandria database"}, "values": {"filled_shells": {"Al 3p": {"electrons_per_atom": 2.4, "centre_eV": -3.6, "lower_mark_eV": -8.8, "upper_mark_eV": -1.0}, "Si 3p": {"electrons_per_atom": 3.6, "centre_eV": -3.04, "lower_mark_eV": -5.9, "upper_mark_eV": -1.3}}, "states_at_the_fermi_level_per_eV_per_atom": 0.35, "mean_states_per_eV_per_atom_in_ranges_from_the_fermi_level": {"−1.5 to 0 eV": 0.23, "−0.3 to 0 eV": 0.31, "0 to 0.3 eV": 0.35, "0 to 1.5 eV": 0.38}, "shares_at_the_fermi_level_percent": {"Ca 3d": 46, "Al 3p": 26, "Si 3p": 14, "the rest": 14}, "states_at_the_fermi_level_per_eV_per_atom_of_its_element": {"Ca 3d": 0.49, "Al 3p": 0.27, "Si 3p": 0.15}}, "ground_state": {"method": "r²SCAN", "program": "our DFT code", "energy_above_hull_meV_per_atom": 0, "magnetic_order": "none"}, "notes_on_the_results": {"notes": ["Within 1.5 eV of the Fermi level the density of states, per eV and atom and averaged over about 0.1 eV, is highest (0.62) at the upper end of that range. Within 1.5 eV of the Fermi level it is lowest (0.15) at −0.55 eV."]}, "run_times": {"this_property": ["Our DFT code, r²SCAN single point with density of states, 2 runs (12 atoms, 300 k-points, 1,296-point k-mesh for the density of states): 16 to 22 s each on 16 vCPUs (Intel Xeon).", "Of these, the runs added for the analysis of the shells (methods run: r²SCAN) used 4.3 vCPU-minutes.", "Of these, the runs added for the analysis of the Fermi level (methods run: r²SCAN) used 5.9 vCPU-minutes.", "A calculation may also rest on runs that weren't added for it."]}}